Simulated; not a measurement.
{"formula": "CsFeF3", "space_group": "C2/c", "property": "Bader charges", "method": {"name": "r²SCAN+U (U = 2.5 eV on Fe), with Bader's analysis of the density", "program": "our DFT code", "known_error": "In our tests on over 100 crystals, our DFT code's and VASP's mean charges of an element differed by 0.01 e in the median, and by about 0.3 e at most, in perchlorates, where our DFT code's match a calculation with all the electrons."}, "notes": ["A Bader charge is not an oxidation state: in a salt it's usually smaller, and in an alloy it also counts how the atoms share the space.", "Our own script averages the atoms' charges, and gives any maximum of the density on a bond between two like atoms of a non-metal or metalloid to those atoms.", "The remaining notes are on the crystal's structure and ground state.", "In our tests on five chlorides and bromides, the gap in r²SCAN with a U was up to 1.5 eV too narrow. We have tested no fluoride, whose gap may be several eV too narrow.", "r²SCAN+U can choose the wrong magnetic order, or give one to a crystal that really has none.", "With a U, an order of the d orbitals can distort a crystal far more than it really does."], "structure": {"cell": {"a": 6.135, "b": 10.73, "c": 14.889, "beta": 90.57}, "sites": [["Cs", "4e", 0, 0.0062, 0.25], ["Cs", "8f", 0.0036, 0.3315, 0.5962], ["Fe", "4a", 0, 0, 0], ["Fe", "8f", 0.0025, 0.3375, 0.1522], ["F", "4e", 0, 0.4827, 0.25], ["F", "8f", 0.0031, 0.1682, 0.0777], ["F", "8f", 0.2144, 0.2673, 0.2443], ["F", "8f", 0.2371, 0.0791, 0.9249], ["F", "8f", 0.2391, 0.4151, 0.419]], "relaxed_in": "r²SCAN+U (U = 2.5 eV on Fe)", "starting_structure": "a measured one from the Crystallography Open Database"}, "values": {"mean_charges_e": {"Cs": 0.92, "Fe": 1.58, "F": -0.83}, "mean_basin_volumes_Å3": {"Cs": 30.2, "Fe": 9.8, "F": 13.9}}, "ground_state": {"method": "r²SCAN+U", "program": "our DFT code", "energy_above_hull_meV_per_atom": 0, "magnetic_order": "ferrimagnetic"}, "notes_on_the_results": {"notes": ["The remaining notes are on the crystal's structure and ground state.", "The crystal's relaxation began in space group P6_3/mmc with 30 atoms in the primitive cell, and didn't keep that symmetry."]}, "run_times": {"this_property": ["Our DFT code, r²SCAN+U single point with Bader charges (30 atoms, 80 k-points, spin-polarised): 75 s on 16 vCPUs (AMD EPYC)."]}}